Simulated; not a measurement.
{"formula": "SrC2", "space_group": "I4/mmm", "property": "relaxed structure and ground state", "method": {"name": "r²SCANh", "program": "dft", "in_general": "The crystal is relaxed with density functional theory in a plane-wave PAW code, using r²SCANh, a hybrid of r²SCAN with a tenth of exact exchange, with spin. DFT starts from a learned potential's guess (PET-MAD or PET-OMat) where that lies near the starting structure, and from the starting structure too where the guess goes far. A few collinear magnetic orders are tried wherever a moment survives, and the relaxation keeps the starting symmetry unless such an order lowers it. All this is at 0 K, for perfectly ordered crystals, without zero-point energy, spin–orbit coupling, a Hubbard U or long-range dispersion forces. Here r²SCAN relaxes each crystal first and searches its magnetic orders. r²SCANh then relaxes it again on a coarser k-mesh, and its energy is corrected to the usual mesh by the change that r²SCAN shows between the two. That leaves an error of about 2 meV per atom in an insulator, and up to 20 in a metal. Where both functionals give a crystal no moments and a gap of over 0.15 eV, and r²SCAN shows that the coarser mesh displaces its structure, that is corrected in the same way."}, "values": {"volume_Å3_per_atom": 19.04, "density_g_per_cm3": 3.24, "formation_energy_eV_per_atom": -0.138, "band_gap_eV": 2.76, "least_direct_gap_eV": 3.58, "magnetic_order": "none"}, "structure": {"cell": {"a": 4.099, "c": 6.8}, "sites": [["Sr", "2a", 0, 0, 0], ["C", "4e", 0, 0, 0.4081]], "relaxed_in": "r²SCANh", "starting_structure": "a calculated one from the Materials Project", "before_relaxation": {"space_group": "I4/mmm", "cell": {"a": 4.098, "c": 6.813}, "sites": [["Sr", "2a", 0, 0, 0], ["C", "4e", 0, 0, 0.4079]]}}, "notes_on_the_results": {"notes": ["Relaxed SrC₂: space group I4/mmm, 3 atoms in the primitive cell, 19.04 Å³ per atom, 3.24 g/cm³", "Neighbours: Sr has 10 C (2 at 2.78 and 8 at 2.97 Å). C has 1 C at 1.25 Å and 5 Sr (1 at 2.78 and 4 at 2.97 Å).", "Formation energy: −0.138 eV per atom, from fcc Sr (space group Fm-3m, ferromagnetic in the lowest state that our search found in r²SCANh, unlike the real metal; the moments lower it by about 15 meV per atom) and graphite (space group P6_3/mmc).", "Magnetism: no moments.", "r²SCAN had relaxed the crystal to 19.08 Å³ per atom.", "Band gap (r²SCANh): 2.76 eV, indirect, from a point near k = (0.02, 0, 0.8) to the zone-boundary point k = (0.5, 0.5, 0). The least direct gap is 3.58 eV, at the zone-boundary point k = (0.5, 0.5, 0). On this structure r²SCAN's gap is 2.01 eV, and its least direct gap is 2.80 eV. Here k is in the reciprocal axes of the conventional cell."]}, "run_times": {"this_calculation": ["r²SCAN single point, 4 runs (3 atoms): from 2 s (5×5×5 k-mesh) to 4 s (9×9×9 k-mesh) on 4 vCPUs (Intel Xeon), summing to 13 s.", "r²SCAN relaxation (3 atoms, 144 k-points, 5 steps): 4 s on 4 vCPUs (Intel Xeon).", "r²SCANh relaxation (3 atoms, 5×5×5 k-mesh, 5 steps): 23 s on 16 vCPUs (Intel Xeon).", "r²SCAN single point with band energies, 3 runs (3 atoms, 144 k-points): from 2 s (bands at 16 k-points) to 5 s (bands at 12 k-points) on 4 vCPUs, summing to 11 s.", "r²SCANh single point with band energies (3 atoms, 6×6×6 k-mesh, bands at 2 k-points): 12 s on 16 vCPUs (Intel Xeon).", "Together these used 11 vCPU-minutes."]}}